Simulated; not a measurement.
{"material": "amorphous Y₀.₉Ge₀.₁O₁.₅₅ on 4H-SiC", "family": "amorphous insulators on GaN and silicon carbide", "design": {"channel": "4H-SiC", "host": "Y", "guest": "Ge", "share": 0.1, "nitrogen": 0}, "what": "one cell of amorphous Y₀.₉Ge₀.₁O₁.₅₅", "formula": "Y36Ge4O62", "method": "Quenched from the melt with the learned potential PET-MAD, which also gave the vibrations, and relaxed with its cell in r²SCAN (our DFT code). The gap with vibrations is from one snapshot, so its difference from the gap at rest is noisy. A gap is at Γ. It passes over one filled level for every 20 anions, and up to as many empty ones that are spread over fewer than ten atoms. The optical permittivity is from r²SCAN in VASP.", "check_against_measurements": {"summary": "Barriers for holes were compared with 18 photoemission values from three groups, mostly of simple oxides on GaN. A change of insulator within one group's values was 0.63 eV off, against 1.03 eV for predicting no change, but among the metal oxides alone it was hardly better than predicting no change. Barriers for electrons failed the same check (1.6 eV off, no better than no change), and oxynitrides, the interface's own dipole and the other properties are unchecked.", "properties": {"barrier for holes": {"bar": "missed, with an error in a change of 0.63 eV, where 0.5 was allowed and predicting no change gives 1.03", "least_change_taken_as_resolved": "0.65 eV"}}, "failed": {"barrier for electrons": "an error in a change of 1.63 eV, against a bar of 0.50 and 1.60 for predicting no change"}}, "known_limit": "Against 12 measured cases on GaN and SiC, ten of this method's conduction edges were within about 0.8 eV, as often high as low. MgO's was about 3 eV too low, and that of an oxide of Al and Ti 1.5 eV too high. So a change in the barrier for electrons between insulators was no better than predicting none.", "caveats": ["By our own rule, a cell is partly crystallised if its cations' strongest Bragg peak is over half a perfect crystal's. Glassy ones have 0.15 to 0.4 of it, and some lie between.", "The hybrid's gaps of these glasses can miss those of real films by about 2 eV either way. Silica's is 9.9 eV against a measured 8.9 (Afanas'ev and Stesmans, 2000), and MgO's barriers on GaN are 2.3 eV for holes and 0.1 for electrons, against a measured 1.2 and 2.8 (Supardan and colleagues, 2019)."], "quench_ps": 13.8, "partly_crystallised": false, "density_g_cm3": 4.851, "optical_permittivity_zz": 3.653, "gap_ev": {"r2scan": 3.909, "hse06": 4.908, "dielectric_dependent_pbe0": 5.854, "dielectric_dependent_pbe0_with_vibrations": 5.647}, "cations": {"Ge": {"anions_around": 4.25, "median_bond_angstrom": 1.776}, "Y": {"anions_around": 6.417, "median_bond_angstrom": 2.299}}, "largest_force_left_ev_angstrom": 0.041, "structure_from_learned_potential": {"lattice_angstrom": [[11.611, 0.0, 0.0], [0.0, 11.611, 0.0], [0.0, 0.0, 11.611]], "sites_fractional": [["O", 0.0841, 0.3183, 0.2803], ["Y", 0.5452, 0.1505, 0.9515], ["Y", 0.0341, 0.3808, 0.7391], ["O", 0.5822, 0.1821, 0.7685], ["Y", 0.7735, 0.9487, 0.0288], ["O", 0.3627, 0.0555, 0.7718], ["O", 0.8653, 0.9552, 0.6913], ["Y", 0.9925, 0.9451, 0.8336], ["O", 0.6122, 0.6767, 0.6258], ["O", 0.7124, 0.7347, 0.1708], ["Y", 0.8409, 0.6017, 0.3069], ["O", 0.4161, 0.547, 0.4025], ["O", 0.8436, 0.7014, 0.6695], ["O", 0.6508, 0.9879, 0.8833], ["Y", 0.0058, 0.211, 0.9517], ["Y", 0.3802, 0.9095, 0.1602], ["O", 0.1017, 0.0402, 0.9569], ["O", 0.2657, 0.5675, 0.0063], ["Y", 0.1686, 0.9741, 0.4442], ["O", 0.9195, 0.2597, 0.1162], ["O", 0.224, 0.8186, 0.0489], ["Y", 0.508, 0.6982, 0.4686], ["O", 0.3738, 0.6613, 0.5988], ["Y", 0.7365, 0.3442, 0.1123], ["O", 0.331, 0.7379, 0.8344], ["O", 0.0546, 0.789, 0.7507], ["O", 0.7479, 0.1395, 0.6059], ["O", 0.4717, 0.7858, 0.2918], ["O", 0.0412, 0.5559, 0.2787], ["O", 0.6611, 0.166, 0.0915], ["Y", 0.2001, 0.6856, 0.6728], ["Y", 0.4645, 0.8946, 0.8556], ["Y", 0.9391, 0.649, 0.8243], ["O", 0.6084, 0.943, 0.1744], ["O", 0.3273, 0.0752, 0.5016], ["O", 0.164, 0.5585, 0.4998], ["O", 0.3616, 0.4677, 0.7388], ["Y", 0.6079, 0.1186, 0.2636], ["O", 0.9402, 0.7516, 0.3885], ["Y", 0.0404, 0.4154, 0.435], ["Y", 0.1078, 0.9477, 0.1412], ["O", 0.346, 0.3167, 0.3735], ["O", 0.0929, 0.5577, 0.7558], ["O", 0.778, 0.0965, 0.3379], ["O", 0.4085, 0.2776, 0.9182], ["Y", 0.7234, 0.2665, 0.4744], ["Ge", 0.4072, 0.1889, 0.4309], ["O", 0.8503, 0.4688, 0.7378], ["Y", 0.2593, 0.4008, 0.9156], ["Y", 0.7108, 0.8268, 0.7409], ["Y", 0.5087, 0.3461, 0.7293], ["O", 0.8501, 0.4795, 0.1698], ["Y", 0.4795, 0.6287, 0.7498], ["Y", 0.9478, 0.1731, 0.2828], ["O", 0.7893, 0.569, 0.9401], ["Y", 0.5435, 0.464, 0.299], ["O", 0.4442, 0.751, 0.0441], ["O", 0.1746, 0.2511, 0.8218], ["Y", 0.7661, 0.1388, 0.7913], ["Y", 0.1309, 0.6933, 0.3661], ["O", 0.6546, 0.3106, 0.2926], ["O", 0.8726, 0.0689, 0.9331], ["O", 0.4325, 0.0103, 0.9993], ["O", 0.5459, 0.9028, 0.6801], ["Y", 0.2743, 0.1195, 0.9466], ["Y", 0.6273, 0.64, 0.024], ["O", 0.5922, 0.484, 0.118], ["O", 0.5552, 0.1552, 0.4579], ["Ge", 0.6154, 0.8157, 0.2582], ["O", 0.591, 0.7421, 0.8637], ["Y", 0.9385, 0.1158, 0.5846], ["Y", 0.2394, 0.2117, 0.2289], ["Y", 0.237, 0.1713, 0.6615], ["Ge", 0.7498, 0.4531, 0.8512], ["Y", 0.5107, 0.0729, 0.6327], ["Y", 0.7427, 0.5485, 0.5818], ["O", 0.9199, 0.2551, 0.4548], ["O", 0.6058, 0.4917, 0.817], ["O", 0.6787, 0.8377, 0.393], ["O", 0.9418, 0.2111, 0.7587], ["Y", 0.3167, 0.4544, 0.5336], ["O", 0.0347, 0.4056, 0.9354], ["O", 0.2594, 0.0523, 0.1256], ["Y", 0.8446, 0.916, 0.3359], ["O", 0.1441, 0.8004, 0.5259], ["O", 0.1422, 0.3302, 0.5837], ["O", 0.968, 0.9772, 0.4566], ["O", 0.7434, 0.3146, 0.911], ["Ge", 0.3069, 0.7086, 0.987], ["O", 0.6565, 0.5851, 0.3894], ["O", 0.8723, 0.4955, 0.4596], ["O", 0.2051, 0.8562, 0.288], ["O", 0.9158, 0.9591, 0.1685], ["Y", 0.9625, 0.8222, 0.5786], ["O", 0.4126, 0.1188, 0.2851], ["O", 0.197, 0.279, 0.0585], ["Y", 0.0263, 0.4281, 0.133], ["O", 0.1092, 0.0417, 0.6272], ["O", 0.4006, 0.2638, 0.5915], ["O", 0.111, 0.0821, 0.2939], ["O", 0.861, 0.8218, 0.9079], ["O", 0.6346, 0.3922, 0.5861]]}, "structure_after_r2scan": {"lattice_angstrom": [[11.468, -0.221, 0.301], [-0.221, 11.517, 0.031], [0.301, 0.031, 11.632]], "sites_fractional": [["O", 0.1023, 0.3364, 0.2642], ["Y", 0.566, 0.1597, 0.9472], ["Y", 0.0348, 0.3852, 0.7398], ["O", 0.588, 0.1671, 0.7514], ["Y", 0.7719, 0.954, 0.0351], ["O", 0.3542, 0.0484, 0.7778], ["O", 0.8509, 0.9481, 0.7038], ["Y", 0.0179, 0.9798, 0.8004], ["O", 0.6127, 0.6802, 0.633], ["O", 0.7278, 0.7538, 0.1853], ["Y", 0.8443, 0.5991, 0.3076], ["O", 0.4195, 0.5516, 0.4034], ["O", 0.8421, 0.6937, 0.6918], ["O", 0.6526, 0.9842, 0.8923], ["Y", 0.0166, 0.208, 0.955], ["Y", 0.3779, 0.9392, 0.1847], ["O", 0.1147, 0.0317, 0.9489], ["O", 0.2343, 0.5605, 0.0219], ["Y", 0.1742, 0.9756, 0.4428], ["O", 0.9289, 0.2706, 0.1142], ["O", 0.0844, 0.747, 0.9905], ["Y", 0.5171, 0.7, 0.4729], ["O", 0.3738, 0.6542, 0.6041], ["Y", 0.751, 0.3538, 0.1062], ["O", 0.3073, 0.7247, 0.8351], ["O", 0.0518, 0.8049, 0.7477], ["O", 0.7862, 0.1601, 0.5967], ["O", 0.4653, 0.7812, 0.2877], ["O", 0.043, 0.5612, 0.2821], ["O", 0.6734, 0.1677, 0.092], ["Y", 0.1962, 0.6934, 0.667], ["Y", 0.4468, 0.8891, 0.8837], ["Y", 0.9522, 0.67, 0.8522], ["O", 0.602, 0.9473, 0.1724], ["O", 0.3378, 0.0643, 0.5138], ["O", 0.1651, 0.5565, 0.5014], ["O", 0.3657, 0.4596, 0.7416], ["Y", 0.6199, 0.1224, 0.2662], ["O", 0.933, 0.7475, 0.3985], ["Y", 0.0423, 0.418, 0.4241], ["Y", 0.1097, 0.9148, 0.1057], ["O", 0.3769, 0.3155, 0.3667], ["O", 0.0875, 0.5671, 0.7589], ["O", 0.7887, 0.0924, 0.3252], ["O", 0.4247, 0.2803, 0.912], ["Y", 0.7368, 0.279, 0.4675], ["Ge", 0.4171, 0.1856, 0.4385], ["O", 0.8478, 0.4302, 0.7126], ["Y", 0.2686, 0.4004, 0.9134], ["Y", 0.7057, 0.8173, 0.7679], ["Y", 0.5122, 0.3356, 0.7197], ["O", 0.865, 0.5025, 0.1502], ["Y", 0.4737, 0.6271, 0.7584], ["Y", 0.965, 0.1681, 0.2673], ["O", 0.8042, 0.5394, 0.9273], ["Y", 0.5493, 0.462, 0.305], ["O", 0.3053, 0.8217, 0.0423], ["O", 0.1883, 0.2506, 0.8247], ["Y", 0.7776, 0.1209, 0.7757], ["Y", 0.1331, 0.6961, 0.3677], ["O", 0.669, 0.3152, 0.2877], ["O", 0.8836, 0.0613, 0.9282], ["O", 0.4367, 0.0284, 0.0125], ["O", 0.5318, 0.8846, 0.7089], ["Y", 0.2851, 0.1271, 0.9539], ["Y", 0.6807, 0.6465, 0.0264], ["O", 0.6102, 0.4953, 0.1258], ["O", 0.5641, 0.1523, 0.4638], ["Ge", 0.6113, 0.8234, 0.2609], ["O", 0.5625, 0.7284, 0.9024], ["Y", 0.9691, 0.1441, 0.5604], ["Y", 0.2515, 0.2233, 0.2351], ["Y", 0.2367, 0.1705, 0.6653], ["Ge", 0.7513, 0.435, 0.8334], ["Y", 0.4968, 0.0472, 0.6392], ["Y", 0.7413, 0.5486, 0.5888], ["O", 0.9267, 0.2611, 0.4237], ["O", 0.6178, 0.4877, 0.7907], ["O", 0.6612, 0.8555, 0.3978], ["O", 0.9662, 0.1925, 0.7582], ["Y", 0.3217, 0.4608, 0.5363], ["O", 0.0447, 0.3988, 0.9287], ["O", 0.2381, 0.0554, 0.1369], ["Y", 0.8478, 0.9127, 0.3389], ["O", 0.1395, 0.8004, 0.5233], ["O", 0.1247, 0.3117, 0.5788], ["O", 0.9665, 0.9769, 0.4606], ["O", 0.7318, 0.3007, 0.9045], ["Ge", 0.2313, 0.7041, 0.9736], ["O", 0.6604, 0.5929, 0.3933], ["O", 0.8616, 0.4804, 0.454], ["O", 0.1993, 0.8617, 0.2793], ["O", 0.9378, 0.9669, 0.1729], ["Y", 0.9525, 0.8224, 0.5849], ["O", 0.4151, 0.104, 0.2936], ["O", 0.2082, 0.2791, 0.0563], ["Y", 0.0465, 0.4453, 0.1224], ["O", 0.1099, 0.0325, 0.631], ["O", 0.3931, 0.2667, 0.5857], ["O", 0.1302, 0.1258, 0.3515], ["O", 0.8087, 0.7895, 0.9356], ["O", 0.6226, 0.3958, 0.5666]]}, "run_times": ["r²SCAN and HSE06 on the channel's crystal in our DFT code (8 atoms): 8 s on 16 vCPUs (Intel Xeon).", "melt, quench and vibrations of the glass with PET-MAD, 6 runs (102 atoms): 1,871 to 2,414 s each on 4 vCPUs (AMD EPYC).", "r²SCAN relaxation of the glass in our DFT code, 6 runs (102 atoms): 98 to 624 s each on 16 vCPUs (AMD EPYC, Intel Xeon).", "levels of the glass in our DFT code, once with HSE06 and twice with dielectric-dependent PBE0, 6 runs (102 atoms): 243 to 531 s each on 16 vCPUs (AMD EPYC, Intel Xeon).", "melt and quench of the insulator on the channel with PET-MAD, 10 runs (277 atoms): 1,085 to 1,620 s each on 16 vCPUs (AMD EPYC, Intel Xeon).", "r²SCAN relaxation of the stack in our DFT code, 10 runs (373 atoms): 204 to 684 s each on 16 vCPUs (AMD EPYC, Intel Xeon)."]}